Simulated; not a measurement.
{"series": "Loss of NH2Me from Zn(NH2Me)Z2 as a neutral molecule, in the gas", "what_changes": "the ligand Z, which stays", "about": "These values are gathered from the members' own records, and the series may have further members that aren't given here. A pair of members is compared in the methods that have both. The methods disagree on it if two put it in opposite orders, each by more than any stated margin, and it's otherwise too close to tell if one is within that margin. Signs are counted likewise. A percentage is null where the mean size is within the margin. Agreement between methods doesn't show that they're right.", "quantities": [{"quantity": "the reaction's enthalpy at 298 K, in kJ/mol", "methods_and_checks": ["Single points, in Gaussian bases, on PBE0-D3(BJ) structures, with shared vibrational and spin–orbit terms. CCSD(T) is in a triple-zeta basis, with MP2's correction to quadruple zeta. A member may never have been made. The check that follows covers only the members that are marked as within it. On 25 measured binding enthalpies of neutral ligands (mostly CO on transition metals, and amines and ethers on group 13), ωB97M-V is off by a mean of 13 kJ/mol (12%), and misses the marks that were set beforehand."], "members": [{"member": "ZnMe2(NH2Me) (Z = Me)", "ωB97M-V": 33.0, "PBE0-D3(BJ)": 32.9, "r²SCAN-D4": 35.6, "ωB97M(2)": 34.4, "CCSD(T)": 37.9}, {"member": "ZnEt2(NH2Me) (Z = Et)", "ωB97M-V": 41.5, "PBE0-D3(BJ)": 39.9, "r²SCAN-D4": 42.5, "ωB97M(2)": 41.5, "CCSD(T)": 44.8}, {"member": "ZnCl2(NH2Me) (Z = Cl)", "ωB97M-V": 94.1, "PBE0-D3(BJ)": 95.4, "r²SCAN-D4": 98.3, "ωB97M(2)": 97.2, "CCSD(T)": 101.9}, {"member": "Zn(acac)2(NH2Me) (Z = acac, acetylacetonato)", "ωB97M-V": 47.1, "PBE0-D3(BJ)": 43.1, "r²SCAN-D4": 47.8, "ωB97M(2)": 46.4, "CCSD(T)": 52.7}], "agreement": {"margin": 4.0, "all methods": {"on_each_member's_sign": {"agree": 4, "disagree": 0}, "on_each_pair's_order": {"agree": 5, "disagree": 0, "too_close_to_tell": 1}}, "PBE0-D3(BJ) against ωB97M-V": {"on_each_member's_sign": {"agree": 4, "disagree": 0}, "on_each_pair's_order": {"agree": 5, "disagree": 0, "too_close_to_tell": 1}, "mean_difference": -1.1, "mean_absolute_difference_as_percent_of_the_mean_size": 3.2, "mean_absolute_difference_in_changes_between_members_as_percent_of_their_mean_size": 9.2}, "r²SCAN-D4 against ωB97M-V": {"on_each_member's_sign": {"agree": 4, "disagree": 0}, "on_each_pair's_order": {"agree": 6, "disagree": 0}, "mean_difference": 2.12, "mean_absolute_difference_as_percent_of_the_mean_size": 3.9, "mean_absolute_difference_in_changes_between_members_as_percent_of_their_mean_size": 6.4}, "ωB97M(2) against ωB97M-V": {"on_each_member's_sign": {"agree": 4, "disagree": 0}, "on_each_pair's_order": {"agree": 6, "disagree": 0}, "mean_difference": 0.95, "mean_absolute_difference_as_percent_of_the_mean_size": 2.4, "mean_absolute_difference_in_changes_between_members_as_percent_of_their_mean_size": 6.8}, "CCSD(T) against ωB97M-V": {"on_each_member's_sign": {"agree": 4, "disagree": 0}, "on_each_pair's_order": {"agree": 6, "disagree": 0}, "mean_difference": 5.4, "mean_absolute_difference_as_percent_of_the_mean_size": 10.0, "mean_absolute_difference_in_changes_between_members_as_percent_of_their_mean_size": 7.5}}}, {"quantity": "the length of the bond that breaks, in Å", "methods_and_checks": ["Relaxed in PBE0-D3(BJ), in the DFT code. On 33 measured gas-phase bond lengths, PBE0-D3(BJ) is off by a mean of 0.009 Å (0.5%), and passes the marks that were set beforehand."], "members": [{"member": "ZnMe2(NH2Me) (Z = Me)", "PBE0-D3(BJ)": 2.346}, {"member": "ZnEt2(NH2Me) (Z = Et)", "PBE0-D3(BJ)": 2.311}, {"member": "ZnCl2(NH2Me) (Z = Cl)", "PBE0-D3(BJ)": 2.1}, {"member": "Zn(acac)2(NH2Me) (Z = acac, acetylacetonato)", "PBE0-D3(BJ)": 2.109}]}]}